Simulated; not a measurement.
{"formula": "NaSn2IBr4", "space_group": "C2/m", "property": "band gap", "method": {"name": "HSE06, without phonons or spin–orbit coupling, but for the values that name the coupling", "program": "dft", "known_error": "In our tests on 31 oxides and halides of Zn, Cd, Ga, In, Ge, Sn or Sb, HSE06's gap was nearly always narrower than the measured one, by 0.55 eV on average."}, "notes": ["The change that spin–orbit coupling makes to the gap is from HSE06 made self-consistent with it.", "Coordinates of k are in the reciprocal axes of the conventional cell."], "values": {"band_gap_eV": 2.93, "gap_type": "direct", "valence_top_at": "zone-boundary point k = (0, 0, 0.5)", "conduction_bottom_at": "zone-boundary point k = (0, 0, 0.5)", "least_direct_gap_eV": 2.93, "band_gap_with_spin_orbit_eV": 2.74, "gap_type_with_spin_orbit": "indirect, but nearly direct", "least_direct_gap_with_spin_orbit_eV": 2.76}, "structure": {"cell": {"a": 13.633, "b": 4.193, "c": 9.287, "beta": 114.07}, "sites": [["Na", "2a", 0, 0, 0], ["Sn", "4i", 0.1911, 0, 0.7293], ["I", "2d", 0, 0.5, 0.5], ["Br", "4i", 0.1753, 0, 0.3144], ["Br", "4i", 0.3701, 0, 0.0533]], "relaxed_in": "r²SCAN+rVV10", "starting_structure": "a calculated one from the Alexandria database"}, "ground_state": {"method": "r²SCAN+rVV10", "program": "dft", "energy_above_hull_meV_per_atom": 30, "band_gap_eV": 2.49, "band_gap_with_spin_orbit_eV": 2.33, "magnetic_order": "none"}, "notes_on_the_results": {"notes": ["The conduction bands are as low at the zone-boundary point k = (1, 0, 0), to within 0.01 eV."]}, "run_times": {"this_property": ["HSE06 single point with band energies, 2 runs (8 atoms): 14 s (24 k-points, bands at 1 k-point) and 19 s (54 k-points, bands at 7 k-points) on 16 vCPUs (Intel Xeon).", "HSE06+SOC single point with band energies (8 atoms, 24 k-points, bands at 1 k-point): 48 s on 16 vCPUs (Intel Xeon).", "Together these used 22 vCPU-minutes."]}}